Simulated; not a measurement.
{"formula": "LaBiO4", "space_group": "I4_1/a", "property": "refractive index and optical absorption", "method": {"name": "r²SCAN by independent particles, moved to HSE06's gap, without excitons, local fields, phonons or spin–orbit coupling", "program": "dft", "known_error": "In our tests on 54 crystals with direct gaps over 1.2 eV, it missed the refractive index measured below the gap by 3% on average, while Abbe numbers were about a quarter too high, and absorption near the edge was often only half the measured."}, "notes": ["If p, d or f levels of Bi form a band edge, spin–orbit coupling mixes them, which can brighten a weak or forbidden transition, though not one that parity forbids. r²SCAN misplaces the f levels of La, so the transitions from or to them are unreliable.", "The onsets share the error of HSE06's gap. In our tests on 150 semiconductors to which it gave 1 to 4 eV, HSE06 missed the measured gap by 0.3 eV on average, and was up to about 1 eV too narrow in ionic ones.", "The remaining notes are on the crystal's structure and ground state.", "The gap in r²SCAN is typically 20 to 30% too narrow, by our tests."], "structure": {"origin_choice": 2, "cell": {"a": 5.54, "c": 11.72}, "sites": [["La", "4a", 0, 0.25, 0.125], ["Bi", "4b", 0, 0.25, 0.625], ["O", "16f", 0.1842, 0.002, 0.7165]], "relaxed_in": "r²SCAN", "starting_structure": "a guess, made by putting other elements into another crystal's structure, and relaxing or resizing it with learned potentials"}, "values": {"refractive_index_at_long_wavelengths": 2.17, "electronic_permittivity": 4.71, "refractive_index_at_589_nm": 2.3, "refractive_index_at_589_nm_by_polarisation": {"across c": 2.31, "along c": 2.27}, "birefringence_at_long_wavelengths": 0.051, "birefringence_at_589_nm": 0.046, "abbe_number": null, "onset_of_direct_absorption_at_1_per_μm_eV": 2.78, "onset_above_band_gap_eV": 0.05, "onset_of_direct_absorption_at_10_per_μm_eV": 3.22, "direct_absorption_at_589_nm_per_μm": 0, "efficiency_of_an_ideal_solar_cell_0.5_μm_thick_by_direct_absorption_percent": 7.3}, "ground_state": {"method": "r²SCAN", "program": "dft", "energy_above_hull_meV_per_atom": 27, "magnetic_order": "none"}, "notes_on_the_results": {"notes": ["Every transition is moved up by 1.04 eV, which makes the least direct gap 2.75 eV, as in HSE06. That is also its band gap, to within 0.02 eV.", "The transition across r²SCAN's least direct gap, at Γ, is weak: its Kane energy 2|p|²/m is 0.89 eV, as a mean over polarisations (0.00 across c and 2.7 along c). The first transition at that point whose mean Kane energy is 1 eV or more lies 0.07 eV higher.", "The polarisations' onsets lie close together: their spread, from where one reaches 1 per μm to where all do, is 0.07 eV.", "Up to 10 eV, the mean ε₂, smoothed, has peaks of 3.5 at 3.8 eV, 4.3 at 4.7 eV, 4.1 at 7.4 eV and 5.6 at 9.3 eV.", "The mean index rises by 0.1423 from 656 to 486 nm, for an Abbe number of 9.1, which doesn't count, since the crystal absorbs at or near those wavelengths.", "Sunlight (AM1.5G) offers 3.7 mA/cm² above the band gap of 2.73 eV, of which a film 500 nm thick on a mirror, with no reflection at its front, absorbs 3.3. With only the radiative loss of a perfect absorber with that gap, a film's efficiency would be 7.3%.", "The remaining notes are on the crystal's structure and ground state.", "The crystal lies 27 meV per atom above another structure of this formula, one from our own calculations in space group P2_1/c."]}, "run_times": {"this_property": ["HSE06 single point with band energies (12 atoms, 4×4×4 k-mesh, bands at 1 k-point): 33 s on 16 vCPUs (AMD EPYC).", "r²SCAN single point with independent-particle optics, 2 runs (12 atoms, 5×5×5 k-mesh): 17 s (1 k-point for the optics, 42 empty bands) and 2.8 min (63 empty bands) on 4 vCPUs (AMD EPYC).", "Together these used 21 vCPU-minutes."]}}